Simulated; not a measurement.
{"formula": "HfPdAu6", "space_group": "C2/m", "property": "Mössbauer parameters", "of": {"nucleus": "197Au"}, "method": {"name": "r²SCAN", "program": "dft", "known_error": "Those of linear gold(I) were 11 to 38% too small, and those of square-planar gold(III) up to 1.9 mm/s off, most of all where the measured one is near zero."}, "notes": ["Spin–orbit coupling is left out, which can move the gradients at and beside Hf and Au. In our tests it moved some heavy elements' by next to nothing, and Bi's in Bi₂Se₃ by over half.", "The line was fitted to shifts from −1.47 to +2.45 mm/s, so one outside that range may be further off."], "values": {"sites": {"Au1": {"isomer_shift_mm_per_s": null, "quadrupole_splitting_mm_per_s": 0.88, "Vzz_1e21_V_per_m2": 8.19, "asymmetry": 0.28, "Vzz_axis": "at 69° to its shortest bond (to Au)"}, "Au2": {"isomer_shift_mm_per_s": null, "quadrupole_splitting_mm_per_s": -0.94, "Vzz_1e21_V_per_m2": -8.8, "asymmetry": 0.22, "Vzz_axis": "along its bonds to Au and Pd"}, "Au3": {"isomer_shift_mm_per_s": null, "quadrupole_splitting_mm_per_s": 0.2, "Vzz_1e21_V_per_m2": 1.7, "asymmetry": 0.72, "Vzz_axis": "along b"}}}, "structure": {"cell": {"a": 9.087, "b": 4.139, "c": 8.402, "beta": 118.11}, "sites": [["Hf", "2a", 0, 0, 0], ["Pd", "2c", 0, 0, 0.5], ["Au", "4i", 0.2478, 0, 0.375], ["Au", "4i", 0.2489, 0, 0.8726], ["Au", "4i", 0.499, 0, 0.7506]], "relaxed_in": "r²SCAN", "starting_structure": "a calculated one from the Alexandria database"}, "ground_state": {"method": "r²SCAN", "program": "dft", "energy_above_hull_meV_per_atom": 44, "magnetic_order": "none"}, "notes_on_the_results": {"notes": ["The parameters are for atoms at rest. Velocities are for the γ ray of 77.3 keV. The splitting has the sign of eQVzz, for the ground level's tabulated quadrupole moment Q of +547 mb (Stone, IAEA, INDC(NDS)-0833, 2021). A site's number counts its element's sites in the structure's order.", "At Au1 the isomer shift comes out as +0.84 mm/s.", "At Au2 the isomer shift comes out as +2.46 mm/s.", "At Au3 the isomer shift comes out as +1.11 mm/s.", "By Löwdin's projections in the DFT code, Au1's d orbitals hold 9.71 electrons, and dxy + dx²−y² − (dxz + dyz)/2 − dz² is +0.05, with z along the axis of Vzz; Au2's d orbitals hold 9.63 electrons, and dxy + dx²−y² − (dxz + dyz)/2 − dz² is −0.04, with z along the axis of Vzz; Au3's d orbitals hold 9.68 electrons, and dxy + dx²−y² − (dxz + dyz)/2 − dz² is +0.03, with z along the axis of Vzz. These counts move charge from anions to cations, so they compare only between sites with like neighbours, and to about 0.03 electron. A positive imbalance makes Vzz more positive, but uneven p orbitals, which aren't counted, often outweigh it.", "The isomer shift is against a source in Pt, from the density at the nucleus by a straight line that is fitted to the measured shifts of 12 sites. It misses those by nearly a fifth of their range, so the shift isn't given as a value."]}, "run_times": {"this_property": ["r²SCAN single point with electric field gradients (8 atoms, 2,880 k-points): 42 s on 16 vCPUs (Intel Xeon).", "r²SCAN single point with electric field gradients on a coarser k-mesh as a check (8 atoms, 1,500 k-points): 31 s on 16 vCPUs (Intel Xeon).", "r²SCAN single point (8 atoms, 675 k-points): 24 s on 16 vCPUs (Intel Xeon).", "Together these used 26 vCPU-minutes."]}}